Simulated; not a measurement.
{"formula": "Li2CePuCl8", "space_group": "P2/m", "property": "band gap", "method": {"name": "HSE06, without phonons or spin–orbit coupling", "program": "dft", "known_error": "We have no test on such magnets, and in our tests on four magnetic dioxides of actinides HSE06 missed the measured gap by 0.3 eV on average."}, "notes": ["Spin–orbit coupling, which is left out, splits a partly filled f shell, and may change this gap markedly.", "Coordinates of k are in the reciprocal axes of the conventional cell.", "The remaining notes are on the crystal's structure and ground state.", "A partly filled 5f shell has several states in r²SCAN, and a calculation can end in one that is up to 0.1 eV per atom above the lowest, with another gap and another ranking of the magnetic orders.", "r²SCAN puts the filled 5f levels of plutonium too high and the empty ones too low, so the real gap may be much wider than r²SCAN's, as it was by 1.5 to 2 eV in our tests of three dioxides.", "r²SCAN+U can choose the wrong magnetic order, or give one to a crystal that really has none."], "caution": "The crystal's structure or ground state is in some doubt; see the notes after the results.", "structure": {"cell": {"a": 6.125, "b": 8.425, "c": 6.242, "beta": 90.8}, "sites": [["Li", "2i", 0, 0.2506, 0], ["Ce", "1g", 0.5, 0, 0.5], ["Pu", "1h", 0.5, 0.5, 0.5], ["Cl", "2m", 0.2092, 0, 0.1684], ["Cl", "2n", 0.2119, 0.5, 0.1735], ["Cl", "4o", 0.2721, 0.2529, 0.6823]], "relaxed_in": "r²SCAN+U (U = 1 eV on Ce)", "starting_structure": "a calculated one from the Alexandria database"}, "values": {"band_gap_eV": 3.63, "gap_type": "direct", "valence_top_at": "zone-boundary point k = (0.5, 0, 0)", "conduction_bottom_at": "zone-boundary point k = (0.5, 0, 0)", "least_direct_gap_eV": 3.63, "band_gap_with_spin_orbit_eV": null, "sizes_of_the_largest_moments_within_atomic_spheres_μB": {"Pu": 4.7, "Ce": 0.98}}, "ground_state": {"method": "r²SCAN+U", "program": "dft", "energy_above_hull_meV_per_atom": 75, "band_gap_eV": 1.08, "band_gap_with_spin_orbit_eV": 0.89, "magnetic_order": "ferromagnetic", "kind_of_order_is_decided_in_this_method": false}, "notes_on_the_results": {"notes": ["Both edges belong to the majority spin.", "The conduction bands are as low at the zone-boundary point k = (0, 0.5, 0), to within 0.01 eV.", "HSE06 with spin–orbit coupling isn't set up here for magnets. The change that the coupling makes in r²SCAN+U would leave a gap of 3.45 eV, but what it does to this partly filled shell there needn't hold in HSE06.", "The remaining notes are on the crystal's structure and ground state.", "The ground state's moments on plutonium are the spins alone, without the orbital moments that spin–orbit coupling brings. The real moments on plutonium, and their order, may be quite different, or they may vanish.", "The magnetic order is undecided, since the runs disagree on how the lowest states rank.", "The magnetic order is in doubt, since the runs that ranked the orders may have filled the orbitals differently."]}, "run_times": {"this_property": ["HSE06 single point with band energies, 2 runs (12 atoms, 24 k-points, bands at 4 k-points, spin-polarised): 4.7 to 7.4 min each on 16 vCPUs (Intel Xeon).", "PBEsol+U single point, 2 runs (12 atoms, 8 k-points, spin-polarised): 7 to 13 s each on 4 vCPUs (AMD EPYC).", "PBEsol+U search for the lowest filling of the orbitals (12 atoms, 8 k-points, spin-polarised, light settings): 39 s on 4 vCPUs (AMD EPYC).", "Together these used 3.3 vCPU-hours."]}}